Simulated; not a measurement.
{"formula": "CaAg2S2", "space_group": "P-3m1", "property": "Seebeck coefficient against doping and temperature", "of": {"carriers": "electrons"}, "method": {"name": "Boltzmann equation at a constant relaxation time, on r²SCAN's bands with spin–orbit coupling", "program": "The DFT code and BoltzTraP2 26.3.1", "known_error": "In our only tests with gaps over 1 eV in r²SCAN, on three oxides and TiCoSb, whose gaps reach 2.2 eV, it fell short of all 14 measured coefficients, typically by a third."}, "notes": ["BoltzTraP2 interpolated the bands from 123 k-points that symmetry leaves distinct, and misses further points near the edges by about 2 meV.", "Each mass is that of one parabolic band with as many electrons and the same conductivity or Seebeck coefficient.", "The values without an axis are for grains of all orientations side by side.", "While one sign of carrier conducts, the coefficient depends on how the relaxation time changes with energy, and not on its length. The second set of values has scattering in proportion to the density of states, which in doped crystals missed measurements by more, nearly always falling short, and sometimes had the wrong sign.", "The highest power factor is sought among the dopings of 10¹⁷ to 10²¹ per cm³ that give the coefficient the carriers' own sign, and leave the Fermi level within 0.5 eV of the gap.", "Doping only moves the Fermi level in the static crystal's bands, which is crude at 10²¹ per cm³. Phonon drag and polarons are left out, and whether the crystal can be so doped or so heated isn't calculated.", "The remaining notes are on the crystal's structure and ground state.", "r²SCAN puts Cu's and Ag's filled d levels too high, so such a compound's gap is typically 0.6 to 1.1 eV too narrow, and can close."], "caution": "Some of these results are doubtful; see the notes after them.", "structure": {"cell": {"a": 4.175, "c": 6.862}, "sites": [["Ag", "2d", "1/3", "2/3", 0.3811], ["Ca", "1a", 0, 0, 0], ["S", "2d", "1/3", "2/3", 0.7755]], "relaxed_in": "r²SCAN", "starting_structure": "a calculated one, made by putting other elements into a structure from the Materials Project or the Crystallography Open Database and relaxing it with the learned potential PET-OMat"}, "values": {"net_doping_per_cm3": [1e+18, 1e+19, 1e+20, 1e+21], "seebeck_coefficient_microvolt_per_K": {"300 K": [-296, -123, -34, null], "600 K": [-388, -201, -68, null], "900 K": [-445, -254, -99, null]}, "seebeck_coefficient_with_scattering_by_density_of_states_microvolt_per_K": {"300 K": [-243, -83, -12, null], "600 K": [-331, -147, -28, null], "900 K": [-384, -193, -46, null]}, "seebeck_coefficient_by_axis_microvolt_per_K": {"a": {"300 K": [-295, -122, -33, null], "600 K": [-387, -199, -66, null], "900 K": [-443, -251, -97, null]}, "c": {"300 K": [-297, -125, -36, null], "600 K": [-391, -203, -71, null], "900 K": [-449, -257, -103, null]}}, "conductivity_over_relaxation_time_1e18_per_ohm_m_s": {"300 K": [0.13, 1.2, 9.3, null], "600 K": [0.12, 1.1, 9.1, null], "900 K": [0.11, 1.0, 8.7, null]}, "conductivity_over_relaxation_time_by_axis_1e18_per_ohm_m_s": {"a": {"300 K": [0.11, 1.1, 8.1, null], "600 K": [0.1, 1.0, 7.9, null], "900 K": [0.095, 0.93, 7.6, null]}, "c": {"300 K": [0.15, 1.4, 12, null], "600 K": [0.14, 1.4, 11, null], "900 K": [0.13, 1.3, 11, null]}}, "undoped_seebeck_coefficient_microvolt_per_K": {"900 K": -444}, "undoped_seebeck_coefficient_with_scattering_by_density_of_states_microvolt_per_K": {"900 K": -672}, "undoped_seebeck_coefficient_by_axis_microvolt_per_K": {"a": {"900 K": -448}, "c": {"900 K": -438}}, "undoped_conductivity_over_relaxation_time_1e18_per_ohm_m_s": {"900 K": 0.0042}, "undoped_conductivity_over_relaxation_time_by_axis_1e18_per_ohm_m_s": {"a": {"900 K": 0.0037}, "c": {"900 K": 0.0051}}, "undoped_carriers_of_each_sign_per_cm3": {"900 K": 3.2e+16}, "fermi_level_above_the_conduction_band_bottom_eV": {"300 K": [-0.02, 0.07, 0.31, null], "600 K": [-0.1, 0.04, 0.3, null], "900 K": [-0.21, -0.01, 0.28, null]}, "conductivity_mass_in_electron_masses": {"300 K": [0.22, 0.23, 0.3, null], "600 K": [0.24, 0.25, 0.31, null], "900 K": [0.26, 0.27, 0.32, null]}, "seebeck_mass_in_electron_masses": {"300 K": [0.21, 0.22, 0.25, null], "600 K": [0.22, 0.22, 0.25, null], "900 K": [0.23, 0.23, 0.26, null]}, "highest_power_factor_over_relaxation_time_1e10_W_per_m_K2_s": {"300 K": 1.8, "600 K": 5.0, "900 K": 9.0}, "doping_at_that_power_factor_per_cm3": {"300 K": 8e+18, "600 K": 3e+19, "900 K": 5e+19}, "seebeck_coefficient_at_that_power_factor_microvolt_per_K": {"300 K": -135, "600 K": -134, "900 K": -135}, "gap_of_these_bands_eV": 1.26}, "ground_state": {"method": "r²SCAN", "program": "dft", "energy_above_hull_meV_per_atom": 21, "magnetic_order": "none"}, "notes_on_the_results": {"notes": ["The bands have a gap of 1.26 eV, against a gap of 1.28 eV without spin–orbit coupling.", "Within 0.3 eV of their bottom, the conduction bands have minima at Γ (one valley).", "The undoped values hang on the gap, and the coefficient above all on the assumption that electrons and holes have the same relaxation time. At 900 K they hold only for a perfect crystal, since a real one's defects can outnumber so few carriers. At 300 and 600 K the gap is too wide for the sums to give them.", "A null Seebeck coefficient at one doping is where the Fermi level would lie over 0.5 eV beyond the gap, which wasn't calculated."]}, "run_times": {"this_property": ["r²SCAN+SOC single point with band energies, 2 runs (5 atoms, 144 k-points): 8 s (bands at 56 k-points) and 11 s (bands at 73 k-points) on 16 vCPUs (Intel Xeon).", "r²SCAN+SOC single point with band energies (5 atoms, 144 k-points, bands at 18 k-points): 19 s on 4 vCPUs (Intel Xeon).", "BoltzTraP2, band interpolation and Boltzmann transport (5 atoms, 6 bands, 123 irreducible k-points): 5 s on 4 vCPUs (Intel Xeon).", "BoltzTraP2, band interpolation and search for valleys (5 atoms, 6 bands, 123 irreducible k-points): 3 s on 4 vCPUs (Intel Xeon).", "Together these used 6.9 vCPU-minutes."]}}